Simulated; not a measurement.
{"formula": "Ir2Cu3", "space_group": "R-3m", "property": "Mössbauer parameters", "of": {"nucleus": "193Ir"}, "method": {"name": "r²SCAN", "program": "dft", "known_error": "These runs use's own PAW data, which differ from the ground state's."}, "notes": ["Spin–orbit coupling is left out, which can move the gradients at and beside Ir. In our tests it moved some heavy elements' by next to nothing, and Bi's in Bi₂Se₃ by over half."], "structure": {"cell": {"a": 2.665, "c": 31.369}, "sites": [["Ir", "6c", 0, 0, 0.2018], ["Cu", "3a", 0, 0, 0], ["Cu", "6c", 0, 0, 0.3965]], "relaxed_in": "r²SCAN", "starting_structure": "a calculated one from the Alexandria database"}, "values": {"sites": {"Ir": {"isomer_shift_mm_per_s": 0.26, "quadrupole_splitting_mm_per_s": 0.69, "Vzz_1e21_V_per_m2": 4.48, "asymmetry": 0, "Vzz_axis": "along c"}}}, "ground_state": {"method": "r²SCAN", "program": "dft", "energy_above_hull_meV_per_atom": 66, "magnetic_order": "none"}, "notes_on_the_results": {"notes": ["The parameters are for atoms at rest. Velocities are for the γ ray of 73 keV. The splitting has the sign of eQVzz, for the ground level's tabulated quadrupole moment Q of +751 mb (Stone, IAEA, INDC(NDS)-0833, 2021).", "At Ir, a coarser mesh of k-points changes the quadrupole splitting by 0.09 mm/s.", "By Löwdin's projections in the DFT code, Ir's d orbitals hold 7.94 electrons, and dxy + dx²−y² − (dxz + dyz)/2 − dz² is −0.14, with z along the axis of Vzz. These counts move charge from anions to cations, so they compare only between sites with like neighbours, and to about 0.03 electron. A positive imbalance makes Vzz more positive, but uneven p orbitals, which aren't counted, often outweigh it.", "The isomer shift is against Ir metal, from the density at the nucleus by a straight line that is fitted to the measured shifts of 7 sites. So few sites make the known error itself unsure, and five of them are complex ions, which we calculated in salts of our own choice."]}, "run_times": {"this_property": ["r²SCAN single point with electric field gradients (5 atoms, 6,534 k-points): 78 s on 4 vCPUs (Intel Xeon).", "r²SCAN single point with electric field gradients on a coarser k-mesh as a check (5 atoms, 3,125 k-points): 27 s on 4 vCPUs (Intel Xeon).", "r²SCAN single point (5 atoms, 1,600 k-points): 9 s on 4 vCPUs (AMD EPYC).", "Together these used 7.6 vCPU-minutes."]}}